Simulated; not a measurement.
{"formula": "MoBr3Cl", "space_group": "C2/m", "property": "magnetic ground state among collinear orders", "method": {"name": "r²SCAN+U+rVV10 (U = 2.7 eV on Mo)", "program": "dft", "known_error": "On oxides and halides with a U in our tests, it told rightly whether a magnet has a net moment or is an antiferromagnet in 158 of 184, missed measured ordered moments by 0.3 μB on average, and gave an order to 10 of 11 that really have none. Its competing phases and elements may have used any of our builds. Put on one zero, their energies agreed within 0.13 meV per atom in nine of ten, but about one magnetic run in fifty ended in another state."}, "notes": ["The moments are spins alone, and a site's is that within a sphere whose radius is about 0.4 of its atom's shortest bond. That holds only a third to three quarters of a 4d or 5d ion's spin.", "A label such as Br2 counts that element's sites, in the structure's order.", "The polarisation is averaged over about 0.1 eV."], "caution": "Some of these results are doubtful; see the notes after them.", "values": {"magnetic_order": "ferromagnetic", "kind_of_order_is_decided_in_this_method": true, "net_moment_μB_per_formula_unit": 2.0, "magnetisation_T": 0.17, "site_moments_μB": {"Mo": 1.95, "Br2": -0.22}, "spin_polarisation_at_fermi_level_percent": 100, "whole_band_gap_of_the_insulating_spin_eV": 2.88, "list_of_orders": [{"order": "parallel spins", "energy_meV_per_magnetic_atom": 0}, {"order": "spins opposed in none of the Mo–Mo pairs at 3.62 Å, none at 3.75 Å and all at 5.94 Å", "energy_meV_per_magnetic_atom": 6.1}, {"order": "spins opposed in half of the Mo–Mo pairs at 3.62 Å, half at 3.75 Å and none at 5.94 Å", "energy_meV_per_magnetic_atom": 26}, {"order": "spins opposed in all of the Mo–Mo pairs at 3.62 Å, all at 3.75 Å and none at 5.94 Å", "energy_meV_per_magnetic_atom": 39}]}, "structure": {"cell": {"a": 11.885, "b": 7.369, "c": 8.99, "beta": 134.79}, "sites": [["Mo", "4g", 0, 0.2544, 0], ["Br", "4i", 0.2132, 0, 0.1648], ["Br", "8j", 0.0518, 0.2509, 0.3224], ["Cl", "4i", 0.3016, 0, 0.8457]], "relaxed_in": "r²SCAN+U+rVV10 (U = 2.7 eV on Mo)", "starting_structure": "a calculated one from the Open Quantum Materials Database"}, "ground_state": {"method": "r²SCAN+U+rVV10", "program": "dft", "energy_above_hull_meV_per_atom": 103}, "notes_on_the_results": {"notes": ["By their coarse meshes of k-points, the list's energies can be several meV off.", "This is the lowest state found from 17 collinear starts. The list's distances and energies, per Mo, are from rougher runs with fewer k-points, on the structure relaxed from parallel spins. With the two compared states relaxed and with the full k-points, the best other state lies 5.7 meV per Mo higher. The list leaves out further states, from +48 up.", "The electrons with a U may settle in several states, and this is the lowest that a search found in this cell. A run that starts from free atoms' orbitals, with high parallel spins, ends instead in another metallic state with moments of 1.1 μB. That lies 11 meV per atom above the lowest state that a search of the orbitals finds, with both on a starting guess that a learned potential had relaxed and DFT hadn't.", "It is a half-metal, with its gap in the minority spin.", "A U works against bonds between atoms of Mo or W, and favours moments in their place. In our tests the U stretched the Mo–Mo pairs of four halides 0.6 to 0.7 Å beyond their measured lengths, which r²SCAN alone missed by 0.2 to 0.3. It stretched two other crystals' by 0.2, and left several as they were. In this crystal, atoms of Mo or W have moments, and their polyhedra share edges or faces. Not all such neighbours really bond. But if these do, their moments, their couplings and the gap may be false, and a form with shorter bonds may be more stable.", "The crystal comes out as a metal with its U, which suits insulators: a U favours moments, and an order of charges or orbitals that would open a gap can be missed."]}}